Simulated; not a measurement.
{"formula": "CeYBr5", "space_group": "P2_1/m", "property": "relaxed structure and formation energy", "method": {"name": "r²SCAN+rVV10", "program": "dft", "known_error": "On compounds with a large volume per atom in our tests, it missed measured formation enthalpies by 0.06 eV per atom and volumes by 1.7% on average. Its competing phases and elements may have used any of our builds. Put on one zero, their energies agreed within 0.13 meV per atom in nine of ten, but about one magnetic run in fifty ended in another state."}, "notes": ["The hull is built from a list of measured and predicted phases of these elements, in the same method. Most of those were relaxed by a learned potential and then loosely by DFT, which in a few left the potential's cell as it was.", "In our tests the cohesive energies of 22 transition metals missed by 0.4 eV per atom on average, and a compound carries its elements' errors in proportion.", "A label such as Br1 counts that element's sites, in the structure's order.", "The formation energy is relative to fcc Ce, hcp Y (ferromagnetic in r²SCAN+rVV10, unlike the real metal; the moments lower that metal by about 40 meV per Y atom) and solid Br₂.", "Our list of phases has no other structure of this formula, so none was compared.", "r²SCAN leaves the 4f electron of trivalent Ce at the Fermi level, which can make an insulator a metal. A partly filled 4f shell has several states in r²SCAN, and a calculation can end in one that is up to 0.1 eV per atom above the lowest.", "Beside the open 4f shell of trivalent Ce, Eu or Yb, the gap in r²SCAN+rVV10 usually opens at the 4f levels, and was 4 to 8 times too narrow in our tests on five oxides.", "r²SCAN+rVV10 can choose the wrong magnetic order, or give one to a crystal that really has none.", "The moment on Ce is the spin alone, without the orbital moment, which opposes the spin and is usually larger."], "caution": "Some of these results are doubtful; see the notes after them.", "structure": {"cell": {"a": 7.733, "b": 4.109, "c": 13.222, "beta": 88.99}, "sites": [["Ce", "2e", 0.0684, 0.25, 0.164], ["Y", "2e", 0.5789, 0.25, 0.655], ["Br", "2e", 0.1624, 0.25, 0.9314], ["Br", "2e", 0.3137, 0.25, 0.4883], ["Br", "2e", 0.6584, 0.25, 0.2809], ["Br", "2e", 0.644, 0.25, 0.8694], ["Br", "2e", 0.9505, 0.25, 0.6676]], "relaxed_in": "r²SCAN+rVV10", "before_relaxation": {"source": "a calculated one from the Alexandria database", "space_group": "P2_1/m", "cell": {"a": 8.357, "b": 4.068, "c": 13.708, "beta": 92.8}, "sites": [["Ce", "2e", 0.0909, 0.25, 0.1539], ["Y", "2e", 0.5815, 0.25, 0.6535], ["Br", "2e", 0.1482, 0.25, 0.9296], ["Br", "2e", 0.3205, 0.25, 0.4837], ["Br", "2e", 0.6352, 0.25, 0.2906], ["Br", "2e", 0.6452, 0.25, 0.8663], ["Br", "2e", 0.9333, 0.25, 0.683]]}}, "values": {"formation_energy_eV_per_atom": -2.095, "energy_above_hull_meV_per_atom": 0, "cohesive_energy_eV_per_atom": 4.4, "band_gap_eV": 0.33, "gap_is_direct": true, "least_direct_gap_eV": 0.33, "density_g_per_cm3": 4.97, "volume_Å3_per_atom": 30.0, "magnetic_order": "ferromagnetic", "kind_of_order_is_decided_in_this_method": false, "net_moment_μB_per_formula_unit": 2.0, "dimensions_of_bonding": 3, "is_polar": false, "nearest_neighbours_Å": {"Y–Br": 2.87, "Ce–Br": 3.01}, "neighbours": {"Ce": "8 Br at 3.01 to 3.50 Å", "Y": "7 Br at 2.87 to 3.04 Å", "Br1": "3 Ce (2 at 3.01 and 1 at 3.15 Å)", "Br2": "3 Y (2 at 2.91 and 1 at 3.04 Å)", "Br3": "2 Y at 2.87 Å (91° apart) and 1 Ce at 3.50 Å", "Br4 and Br5": "1 Y at 2.88 to 2.89 Å and 2 Ce at 3.03 to 3.05 Å"}, "lowest_mixture_of_other_formulas": [{"formula": "Ce2Br5", "space_group": "P2_1/m", "share_of_atoms": 0.5, "formation_energy_eV_per_atom": -2.117, "structure_is_from": "the Materials Project"}, {"formula": "Y2Br5", "space_group": "P2_1/m", "share_of_atoms": 0.5, "formation_energy_eV_per_atom": -2.055, "structure_is_by_analogy": true}], "energy_above_that_mixture_meV_per_atom": -9}, "notes_on_the_results": {"notes": ["DFT reaches this structure both by itself and after a learned potential has taken the relaxation's first steps. No distortion of lower symmetry was looked for, except any that an order of spins or orbitals brings, so the crystal may be unstable against one.", "The lowest orders that were compared lie within 1 meV per magnetic atom of each other, so in this method the crystal would order only below about 10 K, if at all, unless other pairs of spins couple more strongly.", "Through its 8 Br, Ce shares faces with 2 Ce, edges with 2 Ce and 2 Y, and corners with 2 Y. Through its 7 Br, Y shares edges with 2 Ce and 4 Y, and corners with 2 Ce.", "The crystal's strongest bonds, judged by their lengths, formed layers before its relaxation, and now form a three-dimensional network. A bond that joins them, Ce–Br, has shortened from 4.33 to 3.50 Å.", "The magnetic order is undecided, since the lowest states are too close to rank with confidence.", "A distortion to a lower symmetry shifts atoms by up to 0.02 Å, which is averaged out in the structure that is given. Before that averaging, Ce has 8 Br at 3.00 to 3.50 Å.", "The band gap is direct, at the zone-boundary point k = (0.5, 0, 0.5). Both edges of the gap belong to the majority spin. The conduction bands are as low at the zone-boundary point k = (0, 0, 0.5), to within 0.01 eV. Here k is in the reciprocal axes of the conventional cell."]}, "run_times": {"relaxation_and_ground_state": ["The learned potential PET-MAD, first guess at the structure, which DFT may not use (14 atoms): 9 s on 4 vCPUs (AMD EPYC).", "r²SCAN+rVV10 single point, 2 runs (14 atoms, 24 k-points, spin-polarised): 3.9 to 4.7 min each on 4 vCPUs (Intel Xeon).", "r²SCAN+rVV10 single point, 26 runs (spin-polarised): from 34 s (14 atoms, 72 k-points, light settings) to 3.8 min (14 atoms, 240 k-points) on 16 vCPUs, summing to 38 min.", "r²SCAN+rVV10 relaxation, 4 runs (14 atoms, spin-polarised): from 71 s (36 k-points, 2 steps) to 6.2 min (36 k-points, 8 steps) on 16 vCPUs (Intel Xeon), summing to 14 min.", "r²SCAN+rVV10 single point, 10 runs: from 7 s (14 atoms, 72 k-points, light settings) to 2.0 min (28 atoms, 120 k-points, spin-polarised) on 16 vCPUs, summing to 6.1 min.", "r²SCAN+rVV10 relaxation, 3 runs (28 atoms, spin-polarised): from 46 s (24 k-points, 5 steps) to 6.9 min (120 k-points, 4 steps) on 16 vCPUs, summing to 14 min.", "r²SCAN+rVV10 single point with band energies, 2 runs (14 atoms, 100 k-points, spin-polarised): 17 s (bands at 45 k-points) and 36 s (bands at 133 k-points) on 16 vCPUs.", "Together these used 20 vCPU-hours."]}}